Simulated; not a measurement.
{"formula": "NdMn3V4O12", "space_group": "R-3", "property": "magnetic ordering temperature, exchange couplings and magnons", "method": {"name": "r²SCAN+U (U = 1.7 eV on Mn and 1 eV on V) fit to collinear orders' energies, with a classical Monte Carlo", "program": "Our DFT code and UppASD 6.0.2", "known_error": "On oxides and fluorides with a U it was mostly too low, and came within a quarter of the measured ordering temperature for 7 of 9 in our first test but only 1 of 11 in a second, where it gave 0.1 to 2 times the measured one, and it was far too high for a ferromagnetic iodide."}, "notes": ["The couplings are from the energies of collinear orders, with the relaxed crystal held. 23 runs were made, in cells of up to 40 atoms. The k-meshes have 48 to 125 points.", "The Curie–Weiss temperature is much rougher than an ordering temperature, and can have the wrong sign where couplings compete.", "A coupling's neighbours are the number of such pairs that an atom of its first site has, on average.", "With a U the couplings and magnons may still be too strong. Classical spins order too low, which can hide that in the temperature.", "An element's sites are numbered as they come in the structure.", "The remaining notes are on the crystal's structure and ground state.", "The crystal's structure is within 0.1 Å of space group Im-3.", "Nd is calculated as trivalent, with its 4f electrons held in the core, so their moment and levels are left out. Its PAW file is pslibrary's, regenerated with an added f projector that was set by agreement with VASP.", "In our tests on oxides, the gap in r²SCAN with a U missed measured ones by 0.5 eV on average, and was about as often too wide as too narrow.", "r²SCAN+U can choose the wrong magnetic order, or give one to a crystal that really has none.", "With a U, an order of the d orbitals can distort a crystal far more than it really does."], "structure": {"cell": {"a": 10.564, "c": 6.458}, "sites": [["Nd", "3a", 0, 0, 0], ["Mn", "9e", 0.5, 0, 0], ["V", "3b", 0, 0, 0.5], ["V", "9d", 0.5, 0, 0.5], ["O", "18f", 0.0159, 0.1595, 0.6809], ["O", "18f", 0.0446, 0.264, 0.0828]], "relaxed_in": "r²SCAN+U (U = 1.7 eV on Mn and 1 eV on V)", "starting_structure": "a calculated one from the Materials Project"}, "values": {"curie_temperature_without_4f_moments_K": 324, "mean_field_temperature_without_4f_moments_K": 469, "curie_weiss_temperature_without_4f_moments_K": 353, "model_keeps_the_order": true, "magnon_bandwidth_meV": 217, "spin_wave_stiffness_meV_Å2": 125, "exchange_stiffness_pJ_per_m": 4.8, "mean_spins_with_what_they_induce_μB": {"Mn": 4.0, "V2": 2.0, "V1": 2.0}, "chief_couplings": [{"pair": "Mn–V2", "distance_Å": 3.23, "neighbours": 2, "J_meV": 25.5}, {"pair": "Mn–V2", "distance_Å": 3.23, "neighbours": 2, "J_meV": 22.6}, {"pair": "Mn–V2", "distance_Å": 3.23, "neighbours": 2, "J_meV": 15.7}, {"pair": "Mn–V2", "distance_Å": 6.19, "neighbours": 2, "J_meV": 2.2}, {"pair": "Mn–V1", "distance_Å": 3.23, "neighbours": 2, "J_meV": 20.7}, {"pair": "Mn–Mn", "distance_Å": 3.73, "neighbours": 4, "J_meV": -7.4}, {"pair": "Mn–Mn", "distance_Å": 5.28, "neighbours": 4, "J_meV": -4.2}, {"pair": "V2–V1", "distance_Å": 3.73, "neighbours": 2, "J_meV": -2.0}, {"pair": "V2–V1", "distance_Å": 5.28, "neighbours": 2, "J_meV": -3.0}]}, "ground_state": {"method": "r²SCAN+U", "program": "our DFT code", "energy_above_hull_meV_per_atom": 30, "magnetic_order_without_4f_moments": "ferromagnetic"}, "notes_on_the_results": {"notes": ["They are fitted to E = −Σ J e·e over pairs of unit vectors, so a positive J favours parallel spins. There are 16 couplings, out to 6.2 Å, which take in those of longer bonds. Of the couplings, 7 are too small to tell from none, and taken as none. The fit has no separate term for 9 bonds within that reach, the shortest at 6.19 Å, so their couplings are either missing or taken in by others. The fit misses the energies by 2.0 meV per spin, where those energies span 150 meV per spin. With only 7 of the couplings it misses by 3.3, so the others may be standing in for something else, and the results are rough. The 4f spins of Nd are left out, since those electrons are held in the core. So these results are for the other spins alone. In the real crystal the 4f spins couple to those, which can change the order, its temperature and its magnons, most where the other spins' own couplings are weak.", "All of one atom's couplings add up to: Mn +127, V2 +122, V1 +94.1 meV.", "In the model this order is stable against every small turn, so no spiral, canting or other order lies lower.", "The magnons are from linear spin-wave theory without anisotropy. Their stiffness is the geometric mean of three principal values that run from 110 to 170 meV Å².", "With the same couplings, quantum spins that all had one S would have mean-field and Curie–Weiss temperatures (S + 1)/S times as large as these classical ones. But the model's moments differ in size, and if the real spins do too, no such factor holds.", "The remaining notes are on the crystal's structure and ground state.", "The crystal's relaxation began in space group Im-3 with 20 atoms in the primitive cell, and didn't keep that symmetry."]}, "run_times": {"this_property": ["Our DFT code, r²SCAN+U single point, 23 runs (spin-polarised): from 9 s (20 atoms, 5×5×5 k-mesh) to 1.8 min (40 atoms, 48 k-points) on 16 vCPUs (AMD EPYC), summing to 18 min.", "UppASD, classical Heisenberg Monte Carlo temperature scan with the model's ground state and spin waves (7 spins and 54 couplings per cell, supercells of some thousands of spins): 30 s on 16 vCPUs (AMD EPYC).", "Together these used 5.0 vCPU-hours."]}}